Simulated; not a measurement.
{"formula": "BaPtF6", "space_group": "R-3m", "property": "surface energy and band edges", "of": {"face": "(1 0 -1 0)", "termination": "F, with 2 F at 0.76 Å and BaPt at 1.52 Å beneath it as cut"}, "method": {"name": "r²SCAN on a slab, with HSE06 for the band edges that are marked so", "program": "dft", "known_error": "In our tests on ten faces, ionisation energies were on average 0.4 eV off in HSE06 and 0.8 in r²SCAN, and up to 1.1 and 1.7 too low (MgO), and seven faces' affinities 0.3 and 0.4 eV off on average, and up to 0.9 and 1.2; the surface energy is untested."}, "notes": ["The band edges are the crystal's own, and leave out the face's states in the gap.", "The cut isn't flat, but goes round some atoms.", "The cut breaks 14.7 Ba–F (2.81 Å) bonds per nm², for the two new faces together.", "The slab is bare and stoichiometric. A learned potential (PET-OMat) chose its cut and starting positions, from which r²SCAN relaxed it, with its middle held. A reconstruction may have been missed.", "The remaining notes are on the crystal's structure and ground state.", "In our tests on compounds of Rh, Ir, Pd, Pt or Au with oxygen or a halogen, the gap in r²SCAN was typically 30 to 50% narrower than HSE06's, which may itself be too wide.", "With spin–orbit coupling a gap in r²SCAN is usually too narrow, so it needn't be nearer the real one than the gap without."], "values": {"surface_energy_J_per_m2": 0.34, "ionisation_energy_eV": 8.13, "electron_affinity_eV": 5.01, "ionisation_energy_hse06_eV": 9.33, "electron_affinity_hse06_eV": 4.53, "gap_at_face_eV": 2.67, "filled_surface_states_above_valence_top_eV": 0.44, "tensile_surface_stress_averaged_over_directions_N_per_m": 0.6, "outer_atoms_move_out_from_slab_middle_A": {"F": -0.06}}, "structure": {"cell": {"a": 7.488, "c": 7.263}, "sites": [["Ba", "3a", 0, 0, 0], ["Pt", "3b", 0, 0, 0.5], ["F", "18h", 0.117, 0.883, 0.6671]], "relaxed_in": "r²SCAN", "starting_structure": "a calculated one from the Open Quantum Materials Database", "slab": {"atoms": 64, "thickness_A": 17.3, "surface_cell": {"a": 7.26, "b": 7.49, "gamma": 90.0}}}, "ground_state": {"method": "r²SCAN", "program": "dft", "energy_above_hull_meV_per_atom": 5, "magnetic_order": "none"}, "notes_on_the_results": {"notes": ["The values leave out spin–orbit coupling, which takes the crystal's gap from 3.11 to 2.86 eV, and can move both band edges.", "The remaining notes are on the crystal's structure and ground state.", "The crystal lies 5 meV per atom above another structure of this formula, one from OQMD in space group R-3."]}, "run_times": {"this_property": ["The learned potential PET-OMat, first guess at the structure, which DFT may not use (8 atoms): 14 s on 4 vCPUs (AMD EPYC).", "The learned potential PET-OMat, screening and relaxations of candidate slabs, 3 runs (at most 128 atoms): from 49 s (1 face) to 8.7 min (13 faces) on 16 vCPUs, summing to 11 min.", "r²SCAN relaxation in a fixed cell, 6 runs (cell with vacuum): from 11 s (24 atoms, 12 k-points, 4 steps) to 36 s (64 atoms, 9 k-points, 5 steps) on 16 vCPUs (AMD EPYC), summing to 2.2 min.", "r²SCAN single point, 7 runs: from 7 s (8 atoms, 108 k-points) to 37 s (40 atoms, 4 k-points, cell with vacuum) on 4 vCPUs (AMD EPYC), summing to 2.2 min.", "r²SCAN single point, 5 runs (cell with vacuum): from 13 s (40 atoms, 9 k-points) to 23 s (64 atoms, 9 k-points) on 16 vCPUs (AMD EPYC), summing to 82 s.", "r²SCAN single point with band energies, 3 runs (cell with vacuum): from 32 s (48 atoms, 15 k-points, bands at 22 k-points) to 45 s (64 atoms, 9 k-points, bands at 16 k-points) on 16 vCPUs (AMD EPYC), summing to 2.0 min.", "r²SCAN single point with band energies, 2 runs (8 atoms, bands at 1 k-point): 5 s (54 k-points) and 5 s (80 k-points) on 4 vCPUs (AMD EPYC).", "HSE06 single point with band energies (8 atoms, 54 k-points, bands at 3 k-points): 11 s on 16 vCPUs (AMD EPYC).", "HSE06 single point, 3 runs (cell with vacuum): from 19 s (24 atoms, 6 k-points) to 45 s (40 atoms, 4 k-points) on 16 vCPUs (AMD EPYC), summing to 1.7 min.", "Together these used 5.0 vCPU-hours.", "These runs were for 3 cuts of its faces together."]}}